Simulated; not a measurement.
{"formula": "K4Cu3Br10", "space_group": "I4/mmm", "property": "phonon spectrum", "method": {"name": "harmonic phonons by finite displacements in r²SCAN+rVV10", "program": "Our DFT code for the forces and phonopy 4.13 for the interpolation, with our own scripts for the force constants and sums", "known_error": "In our tests of r²SCAN, 11 of 136 crystals with a measured structure had an imaginary mode, and in 7 crystals whose lowest mode was at 20i to 73i cm⁻¹, VASP's lay within 9 cm⁻¹ of it."}, "notes": ["The force constants are from frozen waves at 4 distinct wavevectors, on a superlattice that is at least 10 Å across.", "The electrons are smeared by 0.15 eV, which weakens any anomaly that comes from the Fermi surface.", "The zone's boundary is listed only where a wave doubles the cell.", "The forces are those of its calculated ferrimagnetic order at 0 K.", "The k-points can move a metal's low modes far: in our tests a denser mesh raised one by half in one metal, and made a large imaginary one real in another.", "The spectrum is that of this magnetic state, and weak moments that the real metal lacks could hide an instability.", "The dispersion's lines are in the reciprocal axes of the conventional cell, and run from Γ up to the wave that doubles the primitive cell. A point with * is interpolated, which is least sure for the lowest branches, and can make a real mode imaginary.", "A negative frequency is an imaginary one.", "Wavevectors q are in the reciprocal axes of the conventional cell.", "The remaining notes are on the crystal's structure and ground state.", "Without a U, r²SCAN+rVV10 can turn an insulating oxide or halide with moments into a metal.", "r²SCAN+rVV10 can give a metal moments that are too large, or that the real one lacks, and can choose the wrong order."], "caution": "Some of these results are doubtful; see the notes after them.", "values": {"has_imaginary_modes": true, "most_imaginary_frequency_cm-1": -72, "most_imaginary_at": "q = (1/2, 1/2, 0)", "highest_frequency_cm-1": 193, "optical_frequencies_at_gamma_cm-1": [23, 23, 39, 39, 55, 55, 60, 60, 62, 62, 65, 65, 67, 68, 68, 74, 74, 75, 75, 77, 77, 81, 81, 83, 83, 83, 86, 97, 97, 103, 103, 109, 109, 110, 110, 110, 114, 124, 136, 156, 167, 174, 185, 185, 185, 185, 188, 188], "frequencies_at_zone_boundary_cm-1": {"q = (1/2, 1/2, 0)": [-72, -59, -39, -24, -19, -9, -3, 27, 28, 28, 30, 48, 51, 65, 66, 67, 72, 72, 73, 74, 75, 76, 77, 77, 85, 86, 87, 90, 92, 92, 101, 102, 102, 104, 106, 107, 107, 125, 126, 144, 150, 157, 165, 165, 165, 165, 166, 166, 173, 189, 191], "q = (1/2, 0, 1/2)": [-44, 10, 31, 44, 46, 48, 48, 53, 56, 56, 57, 61, 64, 68, 69, 69, 70, 72, 73, 76, 78, 80, 86, 87, 89, 90, 92, 92, 92, 95, 97, 98, 99, 100, 101, 103, 103, 114, 122, 125, 135, 157, 160, 162, 163, 163, 164, 176, 180, 181, 185], "q = (0, 0, 1)": [9, 9, 20, 20, 27, 35, 40, 40, 60, 60, 63, 63, 64, 64, 67, 67, 68, 68, 74, 74, 75, 75, 77, 77, 81, 81, 81, 82, 83, 83, 94, 96, 104, 104, 109, 109, 110, 110, 116, 116, 125, 130, 155, 168, 174, 185, 185, 185, 185, 188, 188]}, "dispersion_cm-1": {"(ζ, 0, 0)": {"ζ = 0": [0, 0, 0, 23, 23, 39, 39, 55, 55, 60, 60, 62, 62, 65, 65, 67, 68, 68, 74, 74, 75, 75, 77, 77, 81, 81, 83, 83, 83, 86, 97, 97, 103, 103, 109, 109, 110, 110, 110, 114, 124, 136, 156, 167, 174, 185, 185, 185, 185, 188, 188], "ζ = 1/2*": [-44, 10, 31, 43, 46, 48, 48, 54, 56, 56, 57, 61, 64, 68, 69, 69, 70, 72, 73, 76, 80, 80, 84, 88, 89, 90, 92, 92, 92, 95, 97, 98, 99, 100, 102, 102, 103, 114, 121, 125, 135, 157, 160, 162, 163, 163, 164, 176, 180, 181, 185], "ζ = 1": [9, 9, 20, 20, 27, 35, 40, 40, 60, 60, 63, 63, 64, 64, 67, 67, 68, 68, 74, 74, 75, 75, 77, 77, 81, 81, 81, 82, 83, 83, 94, 96, 104, 104, 109, 109, 110, 110, 116, 116, 125, 130, 155, 168, 174, 185, 185, 185, 185, 188, 188]}, "(ζ, ζ, 0)": {"ζ = 0": [0, 0, 0, 23, 23, 39, 39, 55, 55, 60, 60, 62, 62, 65, 65, 67, 68, 68, 74, 74, 75, 75, 77, 77, 81, 81, 83, 83, 83, 86, 97, 97, 103, 103, 109, 109, 110, 110, 110, 114, 124, 136, 156, 167, 174, 185, 185, 185, 185, 188, 188], "ζ = 1/4*": [-12, -4, 23, 26, 27, 33, 39, 44, 49, 52, 53, 57, 62, 69, 72, 74, 74, 75, 76, 76, 79, 82, 84, 86, 87, 87, 88, 88, 92, 95, 95, 96, 98, 102, 103, 104, 105, 121, 125, 130, 133, 141, 155, 159, 163, 164, 166, 167, 184, 190, 192], "ζ = 1/2": [-72, -59, -39, -24, -19, -9, -3, 27, 28, 28, 30, 48, 51, 65, 66, 67, 72, 72, 73, 74, 75, 76, 77, 77, 85, 86, 87, 90, 92, 92, 101, 102, 102, 104, 106, 107, 107, 125, 126, 144, 150, 157, 165, 165, 165, 165, 166, 166, 173, 189, 191]}, "(0, 0, ζ)": {"ζ = 0": [0, 0, 0, 23, 23, 39, 39, 55, 55, 60, 60, 62, 62, 65, 65, 67, 68, 68, 74, 74, 75, 75, 77, 77, 81, 81, 83, 83, 83, 86, 97, 97, 103, 103, 109, 109, 110, 110, 110, 114, 124, 136, 156, 167, 174, 185, 185, 185, 185, 188, 188], "ζ = 1/2*": [6, 6, 15, 22, 22, 39, 39, 45, 60, 60, 62, 62, 63, 65, 65, 67, 68, 68, 74, 74, 75, 75, 77, 77, 81, 81, 82, 83, 83, 85, 94, 97, 103, 103, 109, 109, 110, 110, 112, 117, 123, 133, 156, 168, 174, 185, 185, 185, 185, 188, 188], "ζ = 1": [9, 9, 20, 20, 27, 35, 40, 40, 60, 60, 63, 63, 64, 64, 67, 67, 68, 68, 74, 74, 75, 75, 77, 77, 81, 81, 81, 82, 83, 83, 94, 96, 104, 104, 109, 109, 110, 110, 116, 116, 125, 130, 155, 168, 174, 185, 185, 185, 185, 188, 188]}}, "density_of_states": {"bin_width_cm-1": 10, "percent_of_modes": [1, 2, 3, 5, 5, 5, 7, 13, 11, 10, 9, 1, 5, 2, 1, 3, 7, 2, 5, 1], "percent_imaginary": 2.5}, "mean_frequency_cm-1": null, "zero_point_energy_meV_per_atom": null, "vibrational_entropy_J_per_K_mol_atoms": null, "isochoric_heat_capacity_J_per_K_mol_atoms": null}, "structure": {"cell": {"a": 5.053, "c": 36.373}, "sites": [["K", "4e", 0, 0, 0.3003], ["K", "4e", 0, 0, 0.4315], ["Cu", "2a", 0, 0, 0], ["Cu", "4e", 0, 0, 0.1414], ["Br", "4c", 0, 0.5, 0], ["Br", "4e", 0, 0, 0.0695], ["Br", "4e", 0, 0, 0.2111], ["Br", "8g", 0, 0.5, 0.1376]], "relaxed_in": "r²SCAN+rVV10", "starting_structure": "a calculated one from the Alexandria database"}, "ground_state": {"method": "r²SCAN+rVV10", "program": "our DFT code", "energy_above_hull_meV_per_atom": 23, "magnetic_order": "ferrimagnetic", "kind_of_order_is_decided_in_this_method": false}, "notes_on_the_results": {"notes": ["The imaginary modes weren't calculated again with more k-points, although too few can make one where the bands are steep.", "There are imaginary modes at 2 of the 4 wavevectors that were calculated. The lowest calculated mode is 72i cm⁻¹ at q = (1/2, 1/2, 0). It has 100% of its kinetic energy on Br, and moves the atoms mostly perpendicular to c. Br moves furthest. So in r²SCAN the crystal would distort at 0 K, but that functional can invent such a mode in a magnetic metal. In our test it gave a stable ferromagnet (hcp Co) a mode of about 250i cm⁻¹ in two codes, where PBEsol has a real one at 266 cm⁻¹.", "The sums over the modes don't count as values, since they need every mode to be real. With every imaginary mode, which is 2.5% of all, taken as a real one of the same size, the sums over the zone give a mean frequency of 94 cm⁻¹, a zero-point energy of 17.5 meV per atom, and at 298 K an entropy of 48.8 and a heat capacity of 24.4 J/(K·mol of atoms).", "It's calculated as a metal, without LO–TO splitting, so if the real crystal has a gap, the top of each band of modes may be too low.", "The remaining notes are on the crystal's structure and ground state.", "The magnetic order is undecided, since the lowest states are too close to rank with confidence."]}, "run_times": {"this_property": ["Our DFT code, r²SCAN+rVV10 single point, 52 runs (spin-polarised): from 42 s (17 atoms, 200 k-points) to 13 min (34 atoms, 100 k-points) on 16 vCPUs, summing to 5.0 h.", "phonopy, phonon spectrum and thermal properties from given force constants (17 atoms): 2 s on 4 vCPUs (AMD EPYC).", "phonopy, phonon density of states from given force constants (17 atoms): 2 s on 4 vCPUs (AMD EPYC).", "phonopy, phonon dispersion from given force constants (17 atoms): 1 s on 4 vCPUs (AMD EPYC).", "Together these used 80 vCPU-hours."]}}